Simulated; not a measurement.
{"material": "amorphous SiO₂/largely crystalline HfO₂ with an oxide layer of 50% Ba and 50% Bi", "family": "dipole layers between amorphous silica and largely crystalline hafnia", "design": {"dopant": "Ba", "codopant": "Bi", "share": 50}, "added_cations_1e14_per_cm2": {"Ba": 3.63, "Bi": 3.63}, "method": "Learned potentials made this structure. NEP89 quenched the two films, and PET-MAD relaxed them, and then, with every mass set to 25 u, melted the middle of the stack at 5000 K, held it at 3200 K for 4.5 ps, cooled it to 1400 K in 9 ps and then to 100 K, and relaxed it. r²SCAN at 500 eV (PAW, Γ point, dipole correction) then relaxed it for up to 12 steps, towards 0.12 eV/Å. Atoms tagged 0 stayed where the potentials put them, and those tagged 2 moved as one body. The undoped stacks' and crystalline oxides' values were calculated beforehand in the DFT code, with the same PAW files. A threshold shift is the vacuum step of a blank, which is the same stack with a layer of HfO₂, less this stack's.", "check_against_measurements": "This method missed its check: for six elements, differences between mean shifts were 0.32 V off, where 0.25 was allowed and predicting no change gives 0.44. That supports a large change's direction, and not its size. The other quantities are unchecked. No measured shift was compared for Ba. No measured shift was compared for Bi.", "limits": "There is no silicon channel, gate metal or fixed charge, and the layer was put at the interface by hand. The potentials have no explicit long-range electrostatics. PET-MAD's energies favour large dipoles more than r²SCAN's do, so it probably exaggerates differences between layers. The slab's free faces can set its gap. The melt's height is fixed by an assumed volume for each oxide, which the added thickness mostly repeats.", "note": "This is one small glass. Its step scatters from glass to glass by 0.6 to 1.2 V, depending on the layer, so only the mean of many is a prediction. A state's shares are as the DFT code divides it among the atoms, and another division would give other shares.", "zero_of_the_shifts": "The blank only adds HfO₂ to HfO₂, which should shift nothing, yet its vacuum step lies 0.26 ± 0.05 V from that of the stack with no layer, for an unknown cause. So the zero of these shifts is unsure by about that much, and those from the blank were mostly more negative than the measured ones.", "threshold_shift_of_all_cells_V": {"mean": -1.156, "standard_error": 0.077, "cells": 127, "mean_from_the_stack_with_no_layer": -0.893}, "r2SCAN": {"vacuum_step_hafnia_less_silica_eV": -0.415, "slab_gap_eV": 3.991, "highest_filled_state_shares": {"O": 0.79, "Si": 0.02, "Hf": 0.01, "Ba": 0.01, "Bi": 0.18}, "lowest_empty_state_shares": {"O": 0.44, "Si": 0.01, "Hf": 0.09, "Ba": 0.01, "Bi": 0.45}, "threshold_shift_V": -1.426, "largest_force_left_eV_per_angstrom": 0.117, "dopants": {"Ba": {"effective_coordination_number": 6.23, "oxygen_bond_angstrom": 2.772, "share_of_its_oxygens_on_Si": 0.54, "share_of_its_oxygens_on_Hf": 0.54}, "Bi": {"effective_coordination_number": 4.54, "oxygen_bond_angstrom": 2.297, "share_of_its_oxygens_on_Si": 0.65, "share_of_its_oxygens_on_Hf": 0.29}}, "Si_O_Si_bridges": 41, "oxygens_on_one_Si": 14, "O_O_bonds": 0}, "structure_from_the_learned_potentials": {"cell_angstrom": [10.5, 10.5, 30.0], "elements": "O Si O Si O O Si Si O Si O Si O O O O Si O O O O Si Si O O O Si O O O O O Si O O O O Si O O O O Si O O Si Si Si O O O Si O O Si O O O O O O Si Si O O O O O Si Si Si Si O Hf O O Hf O O O Hf Hf O O O Hf O Hf O Hf O O Hf O O O O Hf O O O O O Hf Hf O O Hf Hf O O Hf Hf O Hf O O Hf O O O O O O O O Hf O Hf O Hf O O O O O O Hf O O O Hf Hf Hf O O O Ba O Bi Ba O O O Ba O O Bi Bi O Bi Ba", "tags": "001110000111110001010111100110010101011101101011111100110110000000000011112222222112121111212222121111112121222222222121111222211122121211112111111111111111111111", "positions_angstrom": [[10.264, 2.8, 5.596], [2.263, 7.018, 7.141], [5.518, 5.088, 12.502], [10.351, 9.976, 15.999], [3.273, 7.939, 11.187], [3.798, 2.827, 8.386], [10.419, 5.594, 7.636], [8.931, 3.667, 6.105], [3.517, 6.931, 6.138], [4.129, 9.037, 12.018], [7.426, 5.301, 15.485], [4.242, 2.524, 9.893], [8.922, 0.229, 16.186], [8.578, 1.393, 12.736], [2.628, 7.058, 8.721], [5.298, 7.05, 7.962], [6.586, 6.3, 8.554], [0.011, 9.326, 14.526], [7.691, 7.498, 8.619], [9.236, 6.904, 10.785], [1.378, 5.684, 6.958], [0.148, 7.226, 11.526], [9.338, 8.461, 13.749], [9.108, 2.69, 10.121], [10.234, 0.459, 10.948], [4.754, 1.205, 6.444], [3.985, 2.627, 6.781], [5.414, 9.279, 11.009], [2.319, 2.196, 13.388], [5.816, 10.239, 8.415], [1.142, 0.468, 6.226], [4.49, 8.517, 13.49], [9.658, 3.0, 8.666], [8.419, 4.272, 13.144], [2.437, 2.69, 6.233], [2.999, 2.348, 10.93], [10.167, 6.987, 8.413], [7.99, 3.989, 14.724], [5.316, 3.645, 10.327], [8.798, 9.289, 12.432], [7.506, 3.908, 5.319], [0.768, 8.606, 10.92], [6.003, 10.416, 10.022], [3.308, 9.922, 7.537], [0.703, 2.949, 17.706], [5.055, 7.336, 6.374], [0.178, 9.762, 9.954], [9.062, 7.636, 9.351], [6.331, 5.95, 10.108], [7.481, 0.259, 10.603], [9.253, 9.218, 9.422], [5.2, 5.142, 10.931], [1.452, 8.335, 6.633], [1.031, 9.946, 8.633], [2.695, 6.741, 10.316], [5.092, 1.216, 10.208], [5.306, 8.948, 6.151], [3.689, 5.497, 10.519], [6.656, 2.968, 14.469], [5.923, 6.235, 5.509], [10.247, 4.506, 8.819], [1.723, 9.815, 7.211], [6.281, 4.722, 6.08], [6.855, 5.044, 7.569], [4.933, 3.802, 6.152], [8.547, 2.899, 7.488], [9.44, 5.187, 6.415], [0.447, 2.175, 8.081], [0.943, 2.064, 6.512], [4.836, 10.209, 7.109], [3.325, 1.488, 12.349], [8.74, 0.215, 11.656], [4.83, 1.8, 12.941], [9.597, 2.064, 16.954], [0.775, 6.551, 24.618], [0.769, 8.992, 24.679], [9.524, 2.604, 24.256], [2.52, 6.6, 22.659], [4.27, 6.549, 24.616], [2.521, 1.352, 22.675], [2.52, 7.846, 24.248], [0.291, 9.304, 19.064], [7.766, 5.669, 20.977], [9.521, 9.325, 22.866], [3.2, 2.095, 18.929], [6.023, 2.604, 24.257], [3.757, 9.997, 16.787], [6.02, 1.114, 20.35], [9.167, 3.196, 20.232], [2.449, 1.048, 20.462], [6.018, 6.604, 22.658], [6.442, 8.153, 19.28], [0.774, 5.187, 23.141], [2.521, 4.07, 22.86], [7.772, 8.992, 24.681], [0.772, 3.749, 24.676], [0.975, 7.769, 20.223], [9.521, 7.848, 24.249], [5.762, 8.236, 16.791], [1.017, 2.467, 20.6], [4.29, 8.014, 20.471], [2.199, 10.227, 18.895], [4.272, 0.356, 21.048], [0.644, 4.04, 19.392], [4.271, 10.439, 23.157], [3.252, 7.421, 18.275], [9.524, 6.6, 22.662], [9.625, 1.344, 20.608], [7.773, 10.44, 23.159], [6.023, 4.075, 22.862], [7.773, 1.307, 24.634], [2.522, 2.602, 24.257], [0.771, 10.439, 23.158], [9.525, 4.07, 22.858], [7.775, 5.186, 23.139], [0.775, 1.305, 24.634], [4.27, 8.991, 24.677], [9.668, 6.635, 20.527], [4.273, 1.305, 24.633], [5.673, 0.231, 18.634], [6.177, 3.015, 19.899], [9.256, 3.209, 15.359], [7.958, 2.858, 17.718], [6.023, 9.329, 22.87], [7.775, 3.749, 24.672], [6.022, 1.356, 22.675], [6.021, 7.847, 24.248], [4.444, 5.697, 15.321], [5.882, 6.676, 20.565], [2.242, 5.106, 18.985], [4.271, 5.186, 23.14], [2.52, 9.325, 22.866], [9.532, 5.366, 18.938], [9.522, 1.351, 22.676], [0.725, 5.366, 21.052], [7.77, 6.552, 24.612], [9.835, 0.616, 18.749], [4.648, 8.909, 18.493], [0.667, 10.45, 21.002], [0.906, 0.723, 16.227], [4.271, 3.748, 24.673], [2.68, 1.08, 17.246], [2.694, 6.69, 20.182], [7.717, 4.104, 19.228], [1.311, 6.173, 11.06], [9.109, 8.203, 19.427], [3.199, 10.394, 12.073], [6.201, 0.319, 15.818], [0.26, 8.838, 17.088], [6.074, 6.619, 14.263], [2.829, 7.825, 15.643], [3.938, 2.286, 16.175], [8.149, 8.057, 14.708], [7.808, 0.409, 20.974], [0.193, 3.212, 12.059], [6.466, 5.674, 18.68], [4.324, 5.445, 20.878], [7.066, 2.84, 12.209], [4.193, 3.44, 14.385], [10.321, 7.255, 13.102], [7.531, 7.355, 17.6], [4.355, 4.299, 17.945]]}, "structure_after_r2SCAN": {"cell_angstrom": [10.5, 10.5, 30.0], "elements": "O Si O Si O O Si Si O Si O Si O O O O Si O O O O Si Si O O O Si O O O O O Si O O O O Si O O O O Si O O Si Si Si O O O Si O O Si O O O O O O Si Si O O O O O Si Si Si Si O Hf O O Hf O O O Hf Hf O O O Hf O Hf O Hf O O Hf O O O O Hf O O O O O Hf Hf O O Hf Hf O O Hf Hf O Hf O O Hf O O O O O O O O Hf O Hf O Hf O O O O O O Hf O O O Hf Hf Hf O O O Ba O Bi Ba O O O Ba O O Bi Bi O Bi Ba", "tags": "001110000111110001010111100110010101011101101011111100110110000000000011112222222112121111212222121111112121222222222121111222211122121211112111111111111111111111", "positions_angstrom": [[10.264, 2.8, 5.596], [2.263, 7.018, 7.141], [5.722, 5.212, 12.466], [10.878, 10.418, 15.675], [3.255, 8.18, 11.04], [3.798, 2.827, 8.386], [10.419, 5.594, 7.636], [8.931, 3.667, 6.105], [3.517, 6.931, 6.138], [4.194, 9.12, 11.968], [7.957, 5.679, 15.183], [4.277, 2.582, 9.897], [9.469, 0.695, 15.859], [8.591, 1.533, 12.661], [2.628, 7.058, 8.721], [5.298, 7.05, 7.962], [6.586, 6.3, 8.554], [0.416, 9.71, 14.2], [7.691, 7.498, 8.619], [9.254, 6.978, 10.806], [1.378, 5.684, 6.958], [0.166, 7.303, 11.539], [9.644, 8.778, 13.715], [9.072, 2.741, 10.127], [10.26, 0.561, 10.871], [4.754, 1.205, 6.444], [3.985, 2.627, 6.781], [5.503, 9.358, 11.002], [2.563, 2.302, 13.472], [5.816, 10.239, 8.415], [1.142, 0.468, 6.226], [4.543, 8.461, 13.374], [9.658, 3.0, 8.666], [8.733, 4.529, 12.77], [2.437, 2.69, 6.233], [3.084, 2.394, 10.974], [10.167, 6.987, 8.413], [8.353, 4.335, 14.382], [5.28, 3.775, 10.27], [8.879, 9.442, 12.417], [7.506, 3.908, 5.319], [0.752, 8.692, 10.935], [6.055, 10.488, 9.999], [3.308, 9.922, 7.537], [1.22, 3.531, 17.256], [5.055, 7.336, 6.374], [0.164, 9.807, 9.939], [9.065, 7.658, 9.347], [6.389, 5.985, 10.102], [7.546, 0.333, 10.532], [9.254, 9.243, 9.396], [5.245, 5.241, 10.955], [1.452, 8.335, 6.633], [1.031, 9.946, 8.633], [2.716, 6.864, 10.33], [5.204, 1.323, 10.15], [5.306, 8.948, 6.151], [3.741, 5.68, 10.656], [6.983, 3.369, 14.256], [5.923, 6.235, 5.509], [10.247, 4.506, 8.819], [1.723, 9.815, 7.211], [6.281, 4.722, 6.08], [6.855, 5.044, 7.569], [4.933, 3.802, 6.152], [8.547, 2.899, 7.488], [9.44, 5.187, 6.415], [0.447, 2.175, 8.081], [0.943, 2.064, 6.512], [4.836, 10.209, 7.109], [3.55, 1.615, 12.428], [8.777, 0.339, 11.601], [5.088, 1.985, 12.844], [10.16, 2.532, 16.6], [1.434, 7.075, 24.237], [1.429, 9.516, 24.299], [10.184, 3.128, 23.876], [3.18, 7.124, 22.278], [4.93, 7.074, 24.236], [3.181, 1.876, 22.294], [3.18, 8.37, 23.868], [0.896, 9.79, 18.74], [8.416, 6.158, 20.611], [10.18, 9.849, 22.486], [3.762, 2.491, 18.505], [6.683, 3.128, 23.876], [4.336, 10.28, 16.364], [6.664, 1.509, 19.941], [9.822, 3.718, 19.905], [3.086, 1.496, 20.068], [6.678, 7.128, 22.278], [7.068, 8.628, 18.839], [1.433, 5.711, 22.76], [3.181, 4.594, 22.479], [8.432, 9.517, 24.301], [1.432, 4.273, 24.295], [1.606, 8.256, 19.863], [10.181, 8.372, 23.869], [6.311, 8.354, 16.363], [1.657, 2.932, 20.174], [4.914, 8.475, 20.044], [2.829, 10.63, 18.522], [4.915, 0.842, 20.673], [1.268, 4.52, 18.993], [4.931, 10.963, 22.777], [3.767, 7.878, 17.928], [10.184, 7.124, 22.282], [10.266, 1.86, 20.238], [8.432, 10.964, 22.779], [6.683, 4.599, 22.481], [8.432, 1.831, 24.254], [3.182, 3.126, 23.877], [1.431, 10.963, 22.777], [10.185, 4.594, 22.477], [8.435, 5.711, 22.758], [1.435, 1.829, 24.253], [4.929, 9.515, 24.297], [10.316, 7.122, 20.161], [4.932, 1.829, 24.252], [6.227, 0.638, 18.222], [6.838, 3.415, 19.536], [9.684, 3.527, 14.894], [8.58, 3.382, 17.373], [6.682, 9.853, 22.489], [8.435, 4.273, 24.291], [6.682, 1.88, 22.294], [6.68, 8.371, 23.868], [4.885, 5.921, 15.264], [6.523, 7.169, 20.178], [2.891, 5.548, 18.608], [4.931, 5.71, 22.76], [3.18, 9.849, 22.486], [10.161, 5.873, 18.562], [10.182, 1.875, 22.296], [1.398, 5.865, 20.66], [8.43, 7.076, 24.232], [10.452, 1.119, 18.377], [5.247, 9.273, 18.05], [1.29, 10.936, 20.614], [1.475, 1.121, 15.888], [4.931, 4.272, 24.293], [3.307, 1.39, 16.843], [3.305, 7.129, 19.829], [8.346, 4.581, 18.916], [1.352, 6.279, 11.09], [9.72, 8.7, 19.108], [3.384, 10.523, 12.163], [6.752, 0.796, 15.379], [0.787, 9.268, 16.756], [6.395, 7.089, 14.365], [3.025, 7.984, 15.525], [4.631, 2.584, 15.909], [8.587, 8.541, 14.862], [8.464, 0.882, 20.585], [0.475, 3.126, 12.238], [7.083, 6.113, 18.364], [4.978, 5.933, 20.513], [7.407, 3.138, 11.821], [4.662, 3.826, 14.154], [10.42, 7.426, 13.127], [8.237, 7.756, 17.243], [5.025, 4.606, 17.693]]}, "run_times": ["melt and quench of 2 cells with the learned potential PET-MAD, 64 runs (162 atoms): 2,281 to 5,493 s each on 4 vCPUs (AMD EPYC, Intel Xeon).", "r²SCAN relaxation, 128 runs (162 atoms): 98 to 1,058 s each on 16 vCPUs (AMD EPYC, Intel Xeon).", "HSE06 single point, 4 runs (162 atoms): 398 to 1,083 s each on 16 vCPUs (AMD EPYC, Intel Xeon)."]}